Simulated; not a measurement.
{"film": "amorphous InGaZnO₄", "defect": "one added H", "method": "Plane-wave PAW DFT in VASP 6.6.1, with the potentials In_d, Ga_d_GW, Zn, O and H, at 450 eV, in a periodic amorphous cell of about 72 metal atoms, made self-consistent at the one k-point (¼, ¼, ¼). Each run begins with a rough one in PBEsol, which in a charged cell gives a BRMIX warning, as it starts from neutral atoms. Every run is a single point at a structure that r²SCAN relaxed in our DFT code, in a cell that a learned potential had quenched. A defect's structure is a minimum from a search about one site. It needn't be the lowest there, nor its charge the stable one. The cell has one defect for about 100 O, and a uniform background cancels any charge. Its O are matched to the perfect film's by the least movement, which also names any vacant site, and a distance from the defect is from the nearest of that site and its H. r²SCAN and LAK are meta-GGAs, and HSE06 is a screened hybrid. A quadrupole coupling, as NMR sees it, is C_Q = eQV_zz/h, where V_zz is the largest principal value in size of the electric field gradient at the nucleus, with the atoms at rest and no spin. η is that tensor's asymmetry, from 0 to 1, and near 1 the sign of C_Q means little. Q is 2.85783 for ²H, −25.58 for ¹⁷O, 772 for ¹¹⁵In, 107 for ⁷¹Ga and 122 for ⁶⁷Zn, in mb (Pyykkö, Mol. Phys. 116, 1328, 2018), the last good to 8%. The cores are frozen, so their polarisation is left out. The atoms described are any H, any hydroxyl's O, the nearest metal to any H on metal and, where electrons are trapped, the nearby metal or pair of metals whose spheres gain most s electrons in r²SCAN. Beside an H, those must also match the metals that hold the electrons in our DFT code. If that leaves no O or no metal, the most changed one is added, which is that within 4 Å whose 1s level the defect moves most, up or down. In, Ga and Zn count as bonded to O within 2.65, 2.35 and 2.5 Å, and to H within 2.45, 2.2 and 2.25, and H to O within 1.3.", "film's_making": "The film is modelled by 8 cubic, periodic and stoichiometric cells of 168 atoms, with no surface and no hydrogen of their own. A learned potential cooled each from a melt, at 10 K/ps from 1,900 to 700 K, at no pressure. r²SCAN relaxed the cells to zero pressure, though a cube keeps a shear stress of about 1 GPa, and aged them: it put a vacancy (neutral, and +2) or a proton at each O, or a hydride beside each metal atom, relaxed, undid that and relaxed again, and kept any form that was over 0.04 eV lower with no O–O or metal–metal bond. A wider search can still find lower ones. A sputtered or ALD film isn't made so, and its structure may differ.", "known_errors": "Against PySCF's r²SCAN with all electrons in 11 small molecules, the gradients at In, Ga and Zn were on average 10 to 12% too small with the usual potentials, and 2 to 4% with semicore ones, which free the next s and p shells. With either they were about 4% too small at O, and 3% too large at H. In four cells of amorphous InGaZnO₄, semicore potentials raised In's by 10%, Ga's by 9% and Zn's by 4%. No value here is corrected for that. In five defects' cells with the usual potentials, a cutoff of 600 eV or four k-points moved an element's in r²SCAN by under 1% on average. No larger cell was tried, and no second code has repeated a film.", "lab_check": "Against seven measured couplings of Zn, Ga and O in crystalline oxides and hydroxides, r²SCAN's median miss was 20%, which misses our bar of 15%, LAK's 20% and HSE06's 18%. r²SCAN's were 20 to 26% too small at three Ga, 43% at the one Zn, and up to 17% too large at three O. With semicore potentials, which we tried afterwards, its median miss was 18%. We found none at In or H, or in a film.", "series": "Quadrupole couplings: added H atoms in amorphous InGaZnO₄", "cell": {"name": "cell 5, site 89", "atoms_with_no_defect": "In24 Ga24 Zn24 O96", "side_Å": 12.84, "film's_density_g/cm³": 5.84}, "charge": "−1", "hydrogen_is": "a hydroxyl", "atoms_within_4_Å_of_the_defect_or_described_below,_by_their_numbers_in_this_cell,_xyz_in_Å": "H 168: 0.00 0.00 0.00; O 138: 0.74 0.39 -0.50; O 94: -1.18 -0.81 1.35; Zn 54: 0.92 0.47 2.15; Ga 25: -2.21 -0.93 -0.20; Zn 56: 2.30 -0.93 -0.16; O 83: -2.40 0.93 -0.31; O 127: -1.30 -1.27 -1.89; O 89: 1.57 -1.26 1.73; In 14: -0.06 0.40 -2.65; In 9: -1.30 2.28 0.85; In 19: 0.04 -2.68 1.58; O 87: -0.45 1.59 2.75; O 88: 1.69 -2.63 -1.10; In 21: 0.89 3.19 -0.54; O 122: -1.32 -3.25 0.12; O 103: 1.78 -0.36 -3.04; O 165: -1.29 2.06 -2.78; In 5: -0.34 -3.28 -1.74; O 85: 3.62 0.51 -0.81; O 99: 2.77 1.11 2.43; O 112: 1.76 2.36 -2.55; In 20: -2.26 -0.75 3.19; Zn 62: -3.02 1.81 -1.89", "about_this_form": ["Its H is bonded as at charge +1, and metals nearby trap the two further electrons. Except in Ga-rich films with no In, such forms nearly always lie over their site's form at +1 in HSE06, even with the Fermi level at the conduction edge."], "nuclei": [{"nucleus": "²H of atom 168", "is": "a hydroxyl's H", "neighbours_(and_how_many_O_each_metal_has)": "nearest O at 0.971 and 1.97 Å; its O has Zn at 2.07 Å (5 O), In at 2.30 Å (5 O)", "C_Q_MHz": {"r²SCAN": 0.275, "LAK": 0.275, "HSE06": 0.278}, "η": {"r²SCAN": 0.04, "LAK": 0.04, "HSE06": 0.04}}, {"nucleus": "¹⁷O of atom 138", "is": "a hydroxyl's O", "neighbours_(and_how_many_O_each_metal_has)": "Zn at 2.07 Å (5 O), In at 2.30 Å (5 O); H at 0.971 Å", "from_the_defect_Å": 0.97, "in_the_perfect_film": "Zn at 2.02 Å (4 O), In at 2.05 Å (5 O), In at 2.25 Å (5 O), In at 2.34 Å (6 O)", "moved_from_there_Å": 1.36, "in_the_perfect_film_in_r²SCAN": {"C_Q_MHz": 2.14, "η": 0.68}, "C_Q_MHz": {"r²SCAN": -5.98, "LAK": -6.34, "HSE06": -6.03}, "η": {"r²SCAN": 0.53, "LAK": 0.47, "HSE06": 0.56}}, {"nucleus": "¹¹⁵In of atom 9", "is": "a metal with a share of the trapped electrons", "neighbours": "O at 2.08, 2.09 and 2.20 Å; nearest metal In at 2.75 Å", "from_the_defect_Å": 2.76, "in_the_perfect_film": "O at 2.05, 2.10, 2.14, 2.29, 2.33 and 2.34 Å; nearest metal Zn at 2.95 Å", "moved_from_there_Å": 1.04, "s_electrons_gained_in_r²SCAN": 0.16, "in_the_perfect_film_in_r²SCAN": {"C_Q_MHz": -268, "η": 0.99}, "C_Q_MHz": {"r²SCAN": 307, "LAK": 308, "HSE06": 324}, "η": {"r²SCAN": 0.87, "LAK": 0.93, "HSE06": 0.89}}, {"nucleus": "¹¹⁵In of atom 21", "is": "a metal with a share of the trapped electrons", "neighbours": "O at 2.12, 2.16, 2.29 and 2.34 Å; nearest metal In at 2.75 Å", "from_the_defect_Å": 3.36, "in_the_perfect_film": "O at 2.05, 2.08, 2.12, 2.16 and 2.20 Å; nearest metal Zn at 2.96 Å", "moved_from_there_Å": 0.24, "s_electrons_gained_in_r²SCAN": 0.09, "in_the_perfect_film_in_r²SCAN": {"C_Q_MHz": -102, "η": 0.7}, "C_Q_MHz": {"r²SCAN": -268, "LAK": -277, "HSE06": -285}, "η": {"r²SCAN": 0.5, "LAK": 0.5, "HSE06": 0.48}}], "other_atoms_within_4_Å": {"columns": "the atom (and its neighbours), its distance from the defect in Å, C_Q in MHz in the perfect film in r²SCAN, the same here in r²SCAN, LAK and HSE06, and η here in r²SCAN", "rows": ["O 94 (In2Ga, was In3Ga) 1.97 -3.22 -3.56 -3.42 -3.70 0.95", "Zn 54 (3 O, was 4 O) 2.38 -18.2 48.2 49.0 48.7 0.65", "Ga 25 (4 O, was 5 O) 2.41 -8.8 -13.2 -13.3 -13.6 0.61", "Zn 56 (5 O) 2.49 19.3 -9.3 -9.6 -9.5 0.36", "O 83 (InGaZn, was In2GaZn) 2.59 2.82 4.91 4.56 5.12 0.59", "O 127 (In2GaZn) 2.62 2.10 2.72 2.58 2.86 0.69", "O 89 (InZn3) 2.65 2.23 2.01 1.91 2.08 0.71", "In 14 (5 O) 2.68 -254 -331 -329 -349 0.12", "In 19 (5 O) 3.12 114 189 186 197 0.49", "O 87 (InGaZn) 3.21 3.72 3.34 3.13 3.53 0.76", "O 88 (InGaZn2) 3.32 2.71 2.29 2.19 2.41 0.31", "O 122 (In3, was In3Ga) 3.51 -1.18 3.03 2.87 3.20 0.41", "O 103 (InGaZn, was InGaZn2) 3.54 -2.93 4.72 4.35 4.95 0.34", "O 165 (InGaZn) 3.69 4.67 4.92 4.67 5.09 0.62", "In 5 (5 O) 3.73 271 -308 -306 -327 0.88", "O 85 (InGaZn2) 3.75 -2.88 -2.99 -2.86 -3.14 0.74", "O 99 (InZn3) 3.85 0.94 -1.42 -1.34 -1.53 0.82", "O 112 (In2Ga) 3.90 4.25 3.90 3.69 4.06 0.79", "In 20 (5 O) 3.98 -215 235 231 249 0.66", "Zn 62 (4 O) 3.99 -13.5 11.9 11.9 12.0 0.34"]}, "run_times": ["r²SCAN ground state, with core levels and field gradients, in VASP, 2 runs (168 to 169 atoms): 449 to 502 s each on 16 vCPUs (AMD EPYC).", "LAK ground state, with core levels and field gradients, in VASP (169 atoms): 982 s on 16 vCPUs (Intel Xeon).", "HSE06 ground state, with core levels and field gradients, in VASP (169 atoms): 3,481 s on 16 vCPUs (AMD EPYC)."]}